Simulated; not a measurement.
{"formula": "Nb3AlC", "space_group": "Cmcm", "property": "plasma frequency and Fermi velocity", "method": {"name": "r²SCAN", "program": "The DFT code and BoltzTraP2 26.3.1", "known_error": "In our tests on 28 metals, its plasma frequencies missed the measured ones by 13% in the median and were mostly too high, most of all in the magnets Fe and FeSn, at 1.7 and 2.6 times the measured."}, "notes": ["BoltzTraP2 interpolated the bands from 648 irreducible k-points. The sums over the Fermi surface are at 300 K, without spin–orbit coupling. The plasma frequency is Drude's, unscreened. All electrons are taken to have one mean free path λ, which isn't calculated. Correlations that make electrons heavier are left out."], "structure": {"cell": {"a": 3.247, "b": 10.867, "c": 8.532}, "sites": [["Nb", "4c", 0, 0.0462, 0.25], ["Nb", "8f", 0, 0.3687, 0.0468], ["Al", "4c", 0, 0.7453, 0.25], ["C", "4a", 0, 0, 0]], "relaxed_in": "r²SCAN", "starting_structure": "a calculated one from the Alexandria database"}, "values": {"plasma_frequency_eV": 3.34, "rms_fermi_velocity_1e5_m_per_s": 3.97, "resistivity_times_mean_free_path_1e-16_ohm_m2": 18.7, "lowest_plasma_frequency_eV": 2.11, "highest_plasma_frequency_eV": 3.89, "resistivity_times_mean_free_path_along_best_axis_1e-16_ohm_m2": 13.3, "resistivity_times_mean_free_path_along_worst_axis_1e-16_ohm_m2": 45.9}, "ground_state": {"method": "r²SCAN", "program": "dft", "energy_above_hull_meV_per_atom": 5, "magnetic_order": "none"}, "notes_on_the_results": {"notes": ["The plasma frequency is 3.89 eV along c, 3.74 along a and 2.11 along b, with a root mean square of 3.34.", "The resistivity times λ is 13.3 × 10⁻¹⁶ Ω m² along c, 15.8 along a and 45.9 along b, with a harmonic mean of 18.7."]}, "run_times": {"this_property": ["r²SCAN single point with band energies, 5 runs (10 atoms, 288 k-points): from 6 s (bands at 114 k-points) to 13 s (bands at 648 k-points) on 16 vCPUs, summing to 46 s.", "BoltzTraP2, band interpolation and Boltzmann transport, 3 runs (10 atoms, 8 bands): from 4 s (114 irreducible k-points) to 6 s (648 irreducible k-points) on 4 vCPUs (AMD EPYC), summing to 14 s.", "Together these used 13 vCPU-minutes."]}}